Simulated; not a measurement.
{"formula": "Ni5B2P", "space_group": "I4/mcm", "property": "optical response and colour of a metal", "method": {"name": "r²SCAN", "program": "dft", "known_error": "In our tests on 21 metals, its reflectance near 633 nm missed the measured one by 4 percentage points in the median, but by 19 to 28 in copper, TiN and AuAl₂, and in an earlier test by 38 in VN."}, "notes": ["The spectrum is that of independent particles, without local fields or spin–orbit coupling. The free electrons' damping isn't calculated, but taken as 0.1 eV. The transitions between bands are smeared by 0.1 eV, and their lifetimes, which would smooth peaks and dips, are left out.", "A reflectance is a flat surface's at normal incidence, and the colour is that of its mirror reflection in daylight. They and ε are means over polarisations. The film is free-standing and has that mean ε, and the sunlight is AM1.5G. The sphere is far smaller than the wavelength, and a value for a range is a mean over photon energy.", "The lowest plasmon is taken as the first energy at which ε₁ rises through zero with an ε₂ under 2, or under 5 if that zero is sharp. The strongest peak of energy loss can lie far higher. Over 8 eV ε₁ often grazes zero, so the plasmon can be many eV wide, and another zero could have counted. Its energy hasn't been tested against measurement."], "values": {"unscreened_plasma_energy_of_free_electrons_eV": 4.13, "least_unscreened_plasma_energy_over_polarisations_eV": 3.52, "polarisation_of_plasmon_and_onset": "across c", "lowest_plasmon_eV": 22.28, "interband_onset_eV": null, "reflectance_percent": {"450 nm": 41, "550 nm": 49, "633 nm": 54, "650 nm": 55}, "permittivity_at_633_nm": {"ε1": -3.2, "ε2": 16}, "interband_ε2": {"0.5 eV": 48, "0.75 eV": 43, "1 eV": 34, "1.25 eV": 29, "1.5 eV": 25, "2 eV": 15, "3 eV": 11, "5 eV": 7.6}, "plasmonic_quality_−ε1/ε2_at_633_nm": 0.2, "colour_CIELAB": {"L*": 76, "a*": 1, "b*": 9, "C*": 9}, "sunlight_absorbed_by_an_opaque_piece_percent": 43, "daylight_through_a_10_nm_film_percent": 32, "width_of_hyperbolic_range_eV": 0.0, "absorption_of_a_small_sphere_in_water_um2_per_um3": {"400 to 700 nm": 19, "700 to 1350 nm": 5.5}, "mean_interband_ε2_from_800_to_2500_nm": 35}, "structure": {"cell": {"a": 5.361, "c": 10.249}, "sites": [["Ni", "4c", 0, 0, 0], ["Ni", "16l", 0.1728, 0.6728, 0.1405], ["B", "8h", 0.3797, 0.8797, 0], ["P", "4a", 0, 0, 0.25]], "relaxed_in": "r²SCAN", "starting_structure": "a guess, made by putting other elements into another crystal's structure, and relaxing or resizing it with learned potentials"}, "ground_state": {"method": "r²SCAN", "program": "dft", "energy_above_hull_meV_per_atom": 32, "magnetic_order": "none"}, "notes_on_the_results": {"notes": ["The free electrons' plasma energy is 4.13 eV (4.4 across c and 3.5 along c). The plasmon is given for light polarised across c, where the crystal conducts best. That polarisation's ε₁ first rises through zero at 2.61 eV, but with an ε₂ of 10 that is too damped to count as a plasmon. The lowest zero that is sharp, or has little loss, is the plasmon at 22.28 eV.", "For light polarised across c, the ε₂ of the transitions between bands is already over 1 at 0.3 eV, the lowest energy that is looked at, so no onset is given. A clear window, in which it stays under 1 just above the plasmon, is looked for only where the plasmon lies under 5 eV.", "The absorption of a small sphere of it in water has no strong, clear peak between 0.5 and 5 eV, but rises to 44 μm² per μm³ by 5 eV. The sphere's plasmon needs ε₁ near −3.5 and a small ε₂.", "From 7.48 eV to 8 eV, the highest that is looked at, ε₁ is negative for one polarisation and positive for another, and that is the widest of several such stretches. But to count as hyperbolic it has to be larger in size than ε₂ in both, and no such range is 0.05 eV wide. Within that stretch it comes nearest at 7.64 eV, where ε is 0.57 + 6.7i across c and −0.72 + 8.3i along c."]}, "run_times": {"this_property": ["r²SCAN single point with independent-particle optics (16 atoms, 432 k-points, 205 bands, k·p interpolation between the k-points): 3.0 min on 4 vCPUs (AMD EPYC)."]}}